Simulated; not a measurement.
{"film": "amorphous SnO₂", "guest": "Zn", "method": "Plane-wave PAW DFT in our DFT code, at Γ, in fixed periodic cells with one added atom of the guest. Many starts were proposed by a learned potential, and r²SCAN found every structure here, with a cutoff of 330 eV, coarse grids and a held total spin. Energies are single points at those structures, with a free spin and the program's search for lower electronic states, in r²SCAN, r²SCAN+rVV10 and PBEsol at 570 eV, and in HSE06 and DD-PBE0 at 510 eV. (The cutoffs are smooth, and the program's warnings quote their upper ends, 10% higher.) Another method may prefer another site, spin or path than r²SCAN's. DD-PBE0 is PBE0 with 1/ε∞ of exact exchange, here 0.23. A full shell with a wide gap was tested for a magnetic state only in r²SCAN. There is no spin–orbit coupling, and no thermal or zero-point term. A cell's highest filled and lowest empty Kohn–Sham levels are given where they lie at the guest, shifted for its images, which can put them outside the gap.", "cells": "The film is modelled by 6 periodic cells, with no surface, which were chosen from 8 for a low energy and a wide gap. First the learned potential PET-MAD-S 1.6 quenched them from the melt at a median rate of about 60 K/ps, with springs to keep hot anions from pairing. r²SCAN, in an earlier build of our DFT code, then aged each by keeping whichever of over 100 local disturbances lowered it, and r²SCAN+rVV10 relaxed it to zero stress. This record uses 2 of them.", "check_against_measurements": "We found no measured energy of solution or charge level to check these against. Ten ions' bonds in silica, two silicate glasses and As₂Se₃ were a mean of 3.7% from those in X-ray absorption, and mostly too long, which missed our mark of 3%. The measured ions have compensating charges nearby, which these lack, and six are in a glass of another composition.", "known_errors": "Cells scatter by a median 0.14 eV, and in 10 trials another seed's first search moved the stablest energy by a mean of 0.15 eV (each about 6% of a typical one), and at worst by 0.65 eV. In cells four times as large, 9 energies at charge +1 moved by a mean of 0.02 eV (about 1%), 16 at +2 by 0.10 eV (2%), and 10 at higher charges by 0.25 eV (5%), and at worst by 0.53 eV. About a tenth of charged sites have a potential that is centred away from the guest, and can be further off. VASP's r²SCAN, at the same structures, differed from 21 energies of solution by a mean of 0.04 eV (1.5%). A search twice as hard found a site over 0.1 eV lower for 16 of 81 charges, and ended that much higher for 3. Real films have rarer and deeper sites, and other defects, than a few small cells do, and their density may differ.", "film_alone": {"atoms_in_a_cell": {"O": 70, "Sn": 35}, "density_g_per_cm3": 6.86, "r²SCAN_permittivity_at_Γ_as_a_median_of_three_cells": {"static": 14.66, "optical": 4.26}, "gap_at_Γ_eV": {"r²SCAN": 1.22, "r²SCAN+rVV10": 1.19, "PBEsol": 0.62, "HSE06": 2.26, "DD-PBE0": 2.8}}, "definitions": "An energy of solution is that of moving one atom from its own crystal (hcp Zn, relaxed in each semilocal method on a dense mesh), or from the vacuum, to the lowest site found in a cell. Any electrons go to or from the middle of that method's gap. A real contact sets another Fermi level, and each eV higher adds the charge × 1 eV, so a negative energy needn't mean that the metal dissolves. A charge is the whole cell's, and needn't be the guest's oxidation state. Its images are corrected by Kumagai and Oba's scheme. Charges from 0 to +2 were tried. A learned potential relaxed over 100 starts in a cell, in its voids and its bonds, and at each charge r²SCAN relaxed the lowest few and some others. In cell 1 r²SCAN also started from low sites found there for Cu, Co and Ag. In cell 2 r²SCAN also started from low sites found there for Ni. The guest replaces no atom, so a slow reaction with the film could end lower. A charge has values only if r²SCAN leaves no loose electron, hole or spin in the film in at least half of the cells, though the film's own bonds may take up or give a pair of electrons. A level under 0 or over the gap lies in a band. Two of the film's atoms count as bonded up to 0.33 Å over their covalent radii's sum, unless both are Si, Ge, B or P and they share two or more N, O or C neighbours. A bond is listed as broken or made only if their distance also changes by over 0.5 Å, and a metal's contacts with metals, Si or Ge aren't listed.", "stablest_charge_at_mid-gap": {"r²SCAN": "+2", "r²SCAN+rVV10": "+2", "PBEsol": "+2", "HSE06": "+2", "DD-PBE0": "+2"}, "its_mean_energy_of_solution_eV": {"from_its_crystal": {"r²SCAN": -4.12, "r²SCAN+rVV10": -4.27, "PBEsol": -3.92}, "from_the_free_atom": {"r²SCAN": -5.59, "r²SCAN+rVV10": -5.95, "PBEsol": -5.5, "HSE06": -5.97, "DD-PBE0": -5.93}}, "methods_agree_on": {"the_sign_from_its_crystal": true, "the_sign_from_the_free_atom": true}, "by_charge": {"+2": {"mean_from_its_crystal_eV": {"r²SCAN": -4.12, "r²SCAN+rVV10": -4.27, "PBEsol": -3.92}, "mean_from_the_free_atom_eV": {"r²SCAN": -5.59, "r²SCAN+rVV10": -5.95, "PBEsol": -5.5, "HSE06": -5.97, "DD-PBE0": -5.93}, "r²SCAN_lowest_sites": {"cell 1": {"from_its_crystal_eV": -3.73, "charge_correction_in_that_eV": 0.46, "film's_bonds_changed": {"broken": {"Sn–O": 3}, "made": {"Sn–O": 2}}, "neighbours_Å": "O 1.94, O 1.98, O 2.04, O 2.07, O 2.13", "guest's_Bader_charge_e": 1.35, "cell's_moment_μB": 0, "atoms_within_3.6_Å_of_the_guest_xyz": "O -1.11 0.29 1.56; O 1.00 -1.70 0.19; O -1.29 0.03 -1.58; O 1.13 1.51 0.84; O 1.34 0.53 -1.57; Sn -0.58 2.39 1.62; Sn 2.42 -1.25 -1.40; Sn -0.25 1.06 -2.89; O -1.96 2.48 0.11; Sn 2.64 1.85 -0.54; Sn -2.76 -0.78 1.58; O 2.54 -0.59 2.12; Sn 0.14 -3.48 -0.53; Sn 1.57 -2.29 2.18; O 3.57 0.06 -0.30"}, "cell 2": {"from_its_crystal_eV": -4.51, "charge_correction_in_that_eV": 0.29, "film's_bonds_changed": {"broken": {"Sn–O": 23}, "made": {"Sn–O": 16}}, "neighbours_Å": "O 1.96, O 1.99, O 2.06, O 2.08, O 2.32, O 2.38", "guest's_Bader_charge_e": 1.39, "cell's_moment_μB": 0, "highest_filled_level": {"over_the_film's_valence_edge_eV": -0.29, "share_on_the_guest": 0.12}, "atoms_within_3.6_Å_of_the_guest_xyz": "O -0.41 -1.65 -0.98; O 0.23 1.59 1.18; O -1.42 0.75 -1.28; O 1.50 0.03 -1.43; O 1.69 -1.38 0.81; O -0.69 -1.40 1.81; Sn 3.02 -0.32 -0.24; O 0.77 2.56 -1.47; O -2.92 -1.00 0.31; Sn 0.53 -3.08 0.02; Sn -1.45 -1.05 -2.60; Sn -3.06 0.98 -0.04; O -2.35 1.01 2.03; Sn 1.34 3.05 0.42; O 2.96 1.60 0.23; Sn 1.04 -1.74 2.74; Sn -0.62 1.71 3.00; Sn 1.45 1.33 -2.93; O 0.91 0.18 3.45; Sn -1.18 2.98 -1.63"}}}}, "charges_with_no_value": {"0": "In r²SCAN an electron lies in the film, away from the guest, in most or all of the cells.", "+1": "In r²SCAN an electron lies in the film, away from the guest, in most or all of the cells."}, "run_times": ["the guest's starting places, by geometry alone, 2 runs: 10 to 11 s each on 4 vCPUs (Intel Xeon).", "relaxations with a learned potential, and not DFT, 12 runs (106 atoms): 5 to 20 s each on one shared H100.", "relaxations at each charge, in r²SCAN at the searches' cutoff, in our DFT code, 2 runs (106 atoms): 344 to 986 s each on 8 vCPUs (AMD EPYC, Intel Xeon).", "relaxations at each charge, in r²SCAN at the searches' cutoff, in our DFT code, 2 runs (106 atoms): 45 to 154 s each on 4 vCPUs (AMD EPYC 9755).", "relaxations of the film with the guest taken out, in r²SCAN at the searches' cutoff, in our DFT code, 4 runs (105 atoms): 100 to 130 s each on 4 vCPUs (AMD EPYC 9755).", "single points in r²SCAN, with the search for lower states, in our DFT code, 2 runs (105 atoms): 50 to 62 s each on 8 vCPUs (AMD EPYC 9755).", "single points in r²SCAN, then r²SCAN+rVV10, then PBEsol, with the search for lower states, in our DFT code, 4 runs (105 to 106 atoms): 126 to 170 s each on 8 vCPUs (AMD EPYC, AMD EPYC 9755).", "single points in HSE06, then DD-PBE0, with the search for lower states, in our DFT code, 2 runs (105 atoms): 25 to 34 s each on one H200.", "single points in HSE06, then DD-PBE0, with the search for lower states, in our DFT code, 2 runs (106 atoms): 27 to 34 s each on one H100.", "the free atom in r²SCAN, in our DFT code (1 atoms): 19 s on 8 vCPUs (AMD EPYC).", "the free atom in r²SCAN+rVV10, in our DFT code (1 atoms): 18 s on 8 vCPUs (AMD EPYC).", "the free atom in PBEsol, in our DFT code (1 atoms): 8 s on 8 vCPUs (AMD EPYC).", "the free atom in HSE06, in our DFT code (1 atoms): 29 s on 8 vCPUs (AMD EPYC).", "the free atom in DD-PBE0, in our DFT code (1 atoms): 77 s on 8 vCPUs (Intel Xeon).", "the guest's own crystal, relaxed in r²SCAN, in our DFT code (2 atoms): 11 s on 8 vCPUs (AMD EPYC).", "the guest's own crystal, relaxed in r²SCAN+rVV10, in our DFT code (2 atoms): 12 s on 8 vCPUs (AMD EPYC).", "the guest's own crystal, relaxed in PBEsol, in our DFT code (2 atoms): 8 s on 8 vCPUs (AMD EPYC)."]}